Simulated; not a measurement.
{"film": "PtSi", "face": "PtSi(011)", "precursor": "PtCl2(CO)2", "co_reactants": ["Si2H6"], "about": "A calculated cycle of thermal atomic layer deposition (ALD), in growth on one face of the film itself, so it says nothing of nucleation on another material. Its values are calculated, and use a measurement only where they say so. The precursor and the process may never have been tried, and volatility wasn't calculated. * marks an adsorbed species, (g) a gas and (s) a solid. Formulas show which atoms are joined, and no multiple bonds.", "caveat": "In rev-vdW-DF2's tests of this slab with Cl, CO and an adatom, a finer k-mesh than the energies' moved an energy of adsorption by up to 0.02 eV (1.4%), and more held layers by 0.11 eV (9.7%), where the percentages are of those energies' mean size.", "series": ["Thermal ALD on PtSi(011) with Si2H6, in which the metal's precursor changes", "Thermal ALD on PtSi(011) from PtCl2(CO)2, in which the co-reactant changes", "Thermal ALD from PtCl2(CO)2 and Si2H6, in which the film or its face changes"], "conditions": "PtCl2(CO)2 at 10 Pa for 2 s, then Si2H6 at 100 Pa for 10 s, each followed by 5 s in vacuum.", "method": {"slab": "The slab was cut from the crystal at rev-vdW-DF2's lattice (a = 5.657, b = 3.626, c = 5.967 Å), and is 8.2 Å thick, with its lowest 50% of atoms held and Si outermost. In rev-vdW-DF2 it had the lowest surface energy of 37 endings of 9 low-index faces that aren't polar, each in its smallest cell, at chemical potentials midway between those of the film's equilibria with its two neighbouring solids.", "dft": "Plane-wave PAW DFT in our DFT code. Each adsorbed fragment and each step was calculated alone on a slab about 11 to 14 Å wide. Learned potentials proposed poses and paths, and rev-vdW-DF2 gave the structures and the adsorbates' harmonic vibrations. r²SCAN+rVV10, optB88-vdW and RPBE are single points on those. optB88-vdW is close kin to rev-vdW-DF2, so their agreement shows little. RPBE has no dispersion, and can leave a molecule unbound on those structures, which acts as a false barrier to its landing, so its kinetics means little for bulky precursors.", "network": "The steps were listed by rule: the loss of each ligand, the scissions of small fragments, chosen transfers of H and of ligands, and the ways to volatile products. A step outside that list may be faster. A metal complex or silane that any of our cycles doses is taken only in the pose in which it lands, even where a step makes it on the face. Some have a form that is lower by 0.2 to about 2 eV, so such a step can be far too slow. No step here joins C* to C2*, which can matter. ", "rates": "Harmonic transition-state theory, on the adsorbates' own modes less a saddle's lowest, with those under 50 cm⁻¹ raised to that, and ideal gases with their full entropy. There's no tunnelling, and equivalent paths count once. Diffusion and a molecule's landing in its adsorbed state are assumed to have no barrier. An atom joins or leaves a solid, with no barrier, as a bare adatom. On a flat face a lone one usually lies well above the solid, so the last ligand may leave more easily at a real step or island. A metal atom can also do so with one of the face's O, as at a kink, and in a further run with one halogen. Either can give etching, which may or may not be real. Where DFT's layers of a compound film's own elements, or of Al or Zn, gather into islands, atoms also pass straight between those and the solids, which can speed etching as well as growth, though a step's values are a lone adatom's. Other atoms first have to leave theirs.", "simulation": "Our own mean-field rate equations, with 15 sites a nm² and nothing fitted to measurements, ran from the clean face for up to 100 cycles. Residues can go on building up for thousands, so even a growth that isn't marked as still changing may later fall, or stop. By-products never return, one with a metal, Si or B but no C or H leaves no faster than its vapour pressure in that functional allows (where it isn't also a reactant, and the calculated solids and 100 Pa of O2 can make it up; RPBE's is often many powers of ten above the others', and can give false etching), and the face keeps its structure. In a cycle, residues stay on top and block the face, and a solid that their chemical potentials favour is only noted. The precursor was also run by itself, on the steps that all its cycles on this face share, and once more with its metal's carbides, nitrides, oxides and phosphides free to grow and one atomic layer of the film within reach. Any carbon of its own can also become graphite, with no barrier, in a third such run, and in no other. In those three its own O, and its N except on a nitride, are crowded as its other fragments are. No other solid has a surface of its own, so the model can miss the growth of an oxide that ends a real window. The cycles ended sooner only where they repeated exactly, or were very slow to integrate. Any others are marked as still changing if their deposit varied by over 5% plus 0.005 atoms a nm² in the last 30, unless they swing. A swing's mean can depend on the time steps. The metal and each calculated compound of the film's two elements can grow, with no barrier to nucleation or to mixing, though a bare metal atom reaches a compound only through its pure solid, and one atomic layer of the earlier film can react in each cycle, or in the whole of a reactant's run by itself. Many windows rest on that depth. Pt2Si3 is left out, as it's unstable to PtSi and Si at 300 °C in all four functionals. Si or B that nothing takes up stays adsorbed, so its dose limits itself by assumption. Bare foreign adatoms that are under 1e-20 a site name no solid, unless the face also holds islands of them, or bare carbon chains. A gas whose solids weren't calculated is assumed to have another halide's vapour pressure: PtCl2 takes PtI2's. In rev-vdW-DF2 at 300 °C, 37 pairs of one metal's like chlorides, bromides and iodides, of which at least one was under 100 Pa, differed by a mean 0.8 powers of ten (6% of the free energy of vaporisation), and Mo's and Rh's fluorides by up to 4.", "crowding": "A fragment's binding weakens as in DFT's layers of it, or of one with the same two or more atoms other than H, and steeply beyond the densest, which a small cell can make too sharp for a large ligand. Any other, and NH3, is raised by the layer's spreading pressure times its van der Waals footprint, and if it's volatile by at most its binding. Any attraction in DFT's layers is left out, unless single atoms gather into islands. A gas with a calculated vapour pressure counts as volatile above 1e-4 Pa, a sharp switch that can itself start or stop the growth. Only this cycle's own layers lend their curves, so another cycle on this face may crowd the same fragment differently. A molecule that may lie on top of the layer takes almost no room, so one that evaporates slowly can pile up past a layer. A metal complex's saddle is raised as its reactants are, and any other by the mean of its two sides. There are no hydrogen bonds between unlike species, so NH3 and H2O are hindered too much. In 5678 of our rev-vdW-DF2 calculations of a fragment or a saddle in a layer of another, made after this rule was chosen, the mean rise was 0.52 eV, and 0.80 eV by this rule, whose mean error was 0.50 eV (77% of the rises' mean size). 40% of those layers were of O, CO, Cl or F, and 75% on pure metals. A full layer can jam, since a step's products need their whole size in it, which can give a false lack of growth. Growth can be very sensitive to those sizes: making one residue 7% smaller cut one cycle's a hundredfold, and giving fragments that differ only in H their own sizes, in place of one, moved some onsets by over 200 K, in several functionals alike. The model also assumes that H crowds only H, that bare metal atoms crowd only each other, that a co-reactant's own O, N, halogen, Si, B, Al or Zn species crowd only each other (but for O beside a halide or oxide precursor), and that all the rest crowd each other. In DFT's layers those groups do crowd each other. The assumption stands in for a real layer's defects and for reactions on top of it, so the groups' amounts can add up to more than a real face holds. One further run has a single group."}, "checks_against_measurements": ["This model missed our pass mark against published processes (70% of each outcome right, and temperatures within 50 K, better than guessing their median and 75% in order). So did an earlier version, whose cases guided its changes. It ran at its own doses, on flat faces, and is fitted to no case, but wasn't built blind to any. Growth counted, self-limited or not, at any temperature that the paper tried, unless one foreign solid stayed favoured. The figures are rev-vdW-DF2's. Its new cases are too few for a pass. Of 6 processes that grew the metal, it grew it in 3, but all of those are just old cases with one more dose. In 6 that grew an oxide or a nitride, it grew no metal, but nothing else either. For 7 precursors, its temperatures of decomposition were a mean 219 K from the published ones (42% of the absolute temperature; +162 K with its sign), or 120 K (23%; +40 K) if their carbon can become graphite, against 85 K for guessing their median. Many of the published ones are only upper bounds, and one is disputed. On the old cases, which are no test of the changes, it grew the metal in 19 of the 24 that did (RPBE in 4, and rev-vdW-DF2 in 2 if every adsorbate crowds every other), and wrongly in 3 of the 11 that didn't. It was off by 78 K (16%; +58 K) in 18 lowest reported temperatures of growth, against 47 K for guessing, and by 267 K (50%; +255 K) in 8 of decomposition, or 126 K (24%; +37 K) with graphite, against 86 K. Temperatures outside 50 to 650 °C count as those ends, and without graphite 9 of the 15 precursors didn't decompose below 650 °C. Most of the processes that grew the metal burn the ligands of Ru, Rh or Ir, and none confirms the model's growth from a chloride, or of a silicide or an aluminide.", "Against the tabulated enthalpies of 26 whole reactions of 12 precursors (halides, carbonyls and RuO₄), for each molecule of precursor, the mean absolute error was 1.57 eV (47% of the mean size) in rev-vdW-DF2, 1.59 (47%) in r²SCAN+rVV10, 1.94 (57%) in optB88-vdW and 1.76 (52%) in RPBE. Every one was too far uphill in every method, so the methods' spread doesn't show this error. VASP repeated three of them in all but RPBE, and was a further 0.05 to 0.36 eV uphill (2% to 13% of the error). In rev-vdW-DF2, 93 differences between them of over 0.3 eV (5.1 on average) were 15% off, and 95% had the right sign. So rev-vdW-DF2 missed our pass mark (0.5 eV and 15%). For 3 that burn two precursors' ligands, the mean absolute error was 5.53 eV (8.9% of the mean size) in rev-vdW-DF2, 4.46 (7.1%) in r²SCAN+rVV10, 5.67 (9.1%) in optB88-vdW and 4.88 (7.8%) in RPBE. So rev-vdW-DF2 missed our pass mark (the same).", "Against 15 barriers of small molecules on Ru, Rh, Ir and NiAl, derived from measurements (three are those of functionals that match molecular beams, one of them RPBE), the mean absolute error was 0.41 eV (46% of the mean size) in rev-vdW-DF2, 0.50 (55%) in r²SCAN+rVV10, 0.35 (39%) in optB88-vdW and 0.16 (18%) in RPBE. On average rev-vdW-DF2 put the 7 from the gas 0.56 eV (77%) too low, the 5 splittings on the surface 0.29 eV (31%) too low and the 3 recombinations 0.28 eV (22%) too high. In rev-vdW-DF2, 29 differences between them of over 0.2 eV (0.87 on average) were 58% off, and 86% had the right sign. So rev-vdW-DF2 missed our pass mark (0.2 eV and 25%, with differences under 50% off and 85% right in sign). RPBE met it. Trends between faces are barely tested. No measured case had a halogen, a precursor or a large ligand, or was on Mo or a silicide.", "Against 9 binding energies of H, O and small molecules on Ru, Rh and Ir, derived from measurements, the mean absolute error was 0.33 eV (29% of the mean size) in rev-vdW-DF2, 0.49 (43%) in r²SCAN+rVV10, 0.33 (29%) in optB88-vdW and 0.29 (25%) in RPBE. In rev-vdW-DF2, all of them were too strong. RPBE's error is mostly that of NH₃ and two alkanes, which it binds too weakly or not at all. In rev-vdW-DF2, 7 differences between them of over 0.2 eV (0.61 on average) were 25% off, and 100% had the right sign. So rev-vdW-DF2 missed our pass mark (0.2 eV and 25%, with differences under 50% off and 85% right in sign). Trends between faces are barely tested. No measured case had a halogen, a precursor or a large ligand, or was on Mo or a compound."], "this_network": {"fragments": 61, "steps": {"with a saddle": 89, "with no saddle on their lowest proposed path": 4, "with an estimated top": 4, "dropped, since a fragment of theirs falls apart by itself": 2}, "layers": 16}, "how_steps_are_given": "Each functional's list is the reaction energy and the barrier (electronic, in eV), and log10 of the rate constant per second at 200, 300 and 400 °C. All are for the bare face, and count from reactants that lie apart, so crowding changes them. A rate is the constant times each reactant's coverage, and a landing's is for one site at its dose's pressure. The bonds and the prefactor are rev-vdW-DF2's, and the prefactor goes with the electronic barrier at 300 °C. The lists of fastest steps rank only scissions, chosen transfers and desorption, and not additions or most other reverse steps, which may be faster.", "cycle": {"simulation": "rev-vdW-DF2's at 350 °C", "outcome": "self-limited growth; a dose converts or removes nearly all of the main solid within reach, so the amounts may depend on that assumed depth", "its last cycle's balance for each Pt atom, to two figures, without traces but with side reactions, which an endless supply of gas can make huge": "PtCl2(CO)2(g) + 0.91 Si2H6(g) → PtSi(s) + 0.17 SiCl4(g) + 0.64 SiCl2(g) + 2 CO(g) + 2.7 H2(g)", "route": "One closed route along that cycle's net flows, for one unit of PtSi. Others run beside it, so its net reaction needn't be the balance.", "net": {"reaction": "PtCl2(CO)2(g) + Si2H6(g) → PtSi(s) + SiCl2(g) + 2 CO(g) + 3 H2(g)", "electronic energy, and free energy at 200, 300 and 400 °C with each gas at 1 bar, in eV": {"rev-vdW-DF2": [-0.68, -3.28, -3.77, -4.26], "r²SCAN+rVV10": [-0.41, -3.01, -3.5, -3.99], "optB88-vdW": [-0.58, -3.18, -3.67, -4.15], "RPBE": [-0.25, -2.86, -3.34, -3.83]}, "agreement": "The functionals agree on the sign at 300 °C, where they differ by up to 0.43 eV, or 12% of its mean size.", "by_other_methods": {"about": "Enthalpy at 298 K, partly from measurement. The gases and the solid's free atoms are in each method, in Gaussians, with rev-vdW-DF2's vibrations. The atoms condense by their elements' measured enthalpies of sublimation (CRC Handbook, 2000), and a compound forms from its elements in rev-vdW-DF2. It has no spin–orbit coupling, whose lowering of a heavy atom would put deposition further downhill. No rate or simulation uses it. Against the tabulated enthalpies of 12 reductions of gaseous halides and oxides by H₂, the mean absolute error was 0.46 eV (20% of the mean size) in ωB97M-V, 0.55 (23%) in ωB97M(2) and 0.35 (15%) in CCSD(T). So ωB97M-V missed our pass mark (0.5 eV and 15%). On the 26 reactions by which the slabs' methods were checked, the mean absolute error was 0.72 eV (21% of the mean size) in ωB97M-V, 0.85 (25%) in ωB97M(2) and 0.32 (9.4%) in CCSD(T). On the 3 that burn ligands, the mean absolute error was 1.68 eV (2.7% of the mean size) in ωB97M-V, 1.68 (2.7%) in ωB97M(2) and 0.32 (2.1%) in CCSD(T) (on the 1 that gave a value). No scored case had Rh or Ir.", "enthalpy_at_25_°C_eV": {"CCSD(T)": -1.58, "ωB97M-V": -1.89, "ωB97M(2)": -1.34}}}, "doses": [{"dose": "PtCl2(CO)2", "sum": "PtCl2(CO)2(g) + Si* → Pt* + SiCl2(g) + 2 CO(g)", "steps": [{"step": "PtCl2(CO)2(g) → PtCl2(CO)2*", "rev-vdW-DF2": [-1.77, 0.0, 3.7, 3.6, 3.6], "r²SCAN+rVV10": [-2.07, 0.0, 3.7, 3.6, 3.6], "optB88-vdW": [-1.81, 0.0, 3.7, 3.6, 3.6], "RPBE": [-0.18, 0.0, 1.0, 0.9, 0.8]}, {"step": "PtCl2(CO)2* → Pt(CO)2* + 2 Cl*, with no saddle by assumption", "note": "Many starts of PtCl2(CO)2* fell apart as they relaxed on the learned potential PET-MAD, so the simulation lets it split and rejoin with no saddle, beside any path that has one. DFT didn't test that.", "reaction_energy_eV": {"rev-vdW-DF2": -2.69, "r²SCAN+rVV10": -3.08, "optB88-vdW": -2.63, "RPBE": -3.33}}, {"step": "Pt(CO)2* → Pt(CO)* + CO*", "rev-vdW-DF2": [0.31, 0.62, 5.8, 6.9, 7.7], "r²SCAN+rVV10": [0.28, 0.75, 4.4, 5.8, 6.7], "optB88-vdW": [0.3, 0.6, 6.0, 7.1, 7.9], "RPBE": [0.2, 0.75, 4.4, 5.8, 6.7], "bonds_at_the_saddle": "Pt–C 2.75 Å", "log10_prefactor": 12.4}, {"step": "Pt(CO)* → Pt* + CO*", "rev-vdW-DF2": [1.42, 1.52, -3.3, -0.5, 1.4], "r²SCAN+rVV10": [1.51, 1.63, -4.5, -1.5, 0.6], "optB88-vdW": [1.4, 1.51, -3.3, -0.5, 1.4], "RPBE": [1.72, 1.84, -6.7, -3.4, -1.0], "bonds_at_the_saddle": "Pt–C 2.82 Å", "log10_prefactor": 12.8}, {"step": "CO* → CO(g)", "times": "2", "rev-vdW-DF2": [0.64, 0.64, 9.2, 10.2, 10.9], "r²SCAN+rVV10": [0.78, 0.78, 7.7, 9.0, 9.9], "optB88-vdW": [0.61, 0.61, 9.5, 10.5, 11.1], "RPBE": [0.34, 0.34, 12.4, 12.8, 13.1], "log10_prefactor": 15.9}, {"step": "Cl* + Si* → SiCl*", "rev-vdW-DF2": [0.25, 0.6, 6.0, 7.1, 7.9], "r²SCAN+rVV10": [0.47, 0.91, 2.8, 4.4, 5.6], "optB88-vdW": [0.22, 0.58, 6.2, 7.3, 8.1], "RPBE": [0.34, 0.79, 4.0, 5.5, 6.5], "bonds_at_the_saddle": "Si–Cl 2.35 Å", "log10_prefactor": 12.4}, {"step": "SiCl* + Cl* → SiCl2*", "rev-vdW-DF2": [0.47, 0.84, 3.8, 5.4, 6.5], "r²SCAN+rVV10": [0.6, 0.95, 2.7, 4.4, 5.6], "optB88-vdW": [0.43, 0.85, 3.8, 5.3, 6.4], "RPBE": [0.52, 0.99, 2.2, 4.0, 5.3], "bonds_at_the_saddle": "Si–Cl 3.04 Å", "log10_prefactor": 12.8}, {"step": "SiCl2* → SiCl2(g)", "rev-vdW-DF2": [2.11, 2.11, -4.5, -0.8, 1.8], "r²SCAN+rVV10": [2.44, 2.44, -7.9, -3.6, -0.6], "optB88-vdW": [2.11, 2.11, -4.5, -0.8, 1.8], "RPBE": [1.39, 1.39, 3.2, 5.6, 7.2], "log10_prefactor": 17.8}]}, {"dose": "Si2H6", "sum": "Pt* + Si2H6(g) → PtSi(s) + 3 H2(g) + Si*", "steps": [{"step": "Si2H6(g) → Si2H6*", "rev-vdW-DF2": [-0.35, 0.0, 5.0, 5.0, 4.9], "r²SCAN+rVV10": [-0.37, 0.0, 5.0, 5.0, 4.9], "optB88-vdW": [-0.44, 0.0, 5.0, 5.0, 4.9], "RPBE": [0.22, 0.22, 0.3, 1.0, 1.5]}, {"step": "Si2H6* → SiH3SiH2* + H*", "rev-vdW-DF2": [-1.4, 0.25, 9.8, 10.1, 10.4], "r²SCAN+rVV10": [-1.71, 0.18, 10.5, 10.7, 10.9], "optB88-vdW": [-1.34, 0.33, 9.0, 9.5, 9.8], "RPBE": [-1.36, 0.28, 9.5, 9.9, 10.2], "bonds_at_the_saddle": "Si–H 1.71 Å", "log10_prefactor": 12.3}, {"step": "SiH3SiH2* → SiH2* + SiH3*", "rev-vdW-DF2": [-0.44, 0.71, 5.1, 6.4, 7.4], "r²SCAN+rVV10": [-0.54, 0.79, 4.4, 5.8, 6.8], "optB88-vdW": [-0.37, 0.82, 4.1, 5.5, 6.6], "RPBE": [-0.27, 0.89, 3.3, 4.9, 6.1], "bonds_at_the_saddle": "Si–Si 2.64 Å", "log10_prefactor": 12.7}, {"step": "SiH3* → SiH2* + H*", "rev-vdW-DF2": [-0.28, 0.72, 4.3, 5.6, 6.5], "r²SCAN+rVV10": [-0.41, 0.74, 4.1, 5.4, 6.3], "optB88-vdW": [-0.21, 0.81, 3.4, 4.8, 5.8], "RPBE": [-0.11, 0.95, 1.8, 3.5, 4.7], "bonds_at_the_saddle": "Si–H 1.77 Å", "log10_prefactor": 11.9}, {"step": "SiH2* → SiH* + H*", "times": "2", "rev-vdW-DF2": [-0.39, 0.61, 7.3, 8.3, 9.0], "r²SCAN+rVV10": [-0.42, 0.65, 6.9, 8.0, 8.7], "optB88-vdW": [-0.35, 0.68, 6.6, 7.7, 8.5], "RPBE": [-0.4, 0.62, 7.3, 8.3, 9.0], "bonds_at_the_saddle": "Si–H 1.89 Å", "log10_prefactor": 13.7}, {"step": "SiH* → Si* + H*", "times": "2", "rev-vdW-DF2": [-0.32, 0.44, 9.1, 9.8, 10.3], "r²SCAN+rVV10": [-0.53, 0.49, 8.6, 9.4, 9.9], "optB88-vdW": [-0.29, 0.46, 8.8, 9.6, 10.1], "RPBE": [-0.44, 0.46, 8.8, 9.6, 10.1], "bonds_at_the_saddle": "Si–H 1.93 Å", "log10_prefactor": 13.6}, {"step": "2 H* → H2*", "times": "3", "rev-vdW-DF2": [1.23, 1.66, -3.5, -0.6, 1.4], "r²SCAN+rVV10": [1.59, 1.9, -6.1, -2.7, -0.3], "optB88-vdW": [1.2, 1.7, -4.0, -1.0, 1.1], "RPBE": [1.2, 1.7, -3.9, -0.9, 1.2], "bonds_at_the_saddle": "H–H 0.98 Å", "log10_prefactor": 14.0}, {"step": "H2* → H2(g)", "times": "3", "rev-vdW-DF2": [0.05, 0.05, 11.8, 11.7, 11.6], "r²SCAN+rVV10": [0.05, 0.05, 11.8, 11.8, 11.7], "optB88-vdW": [0.07, 0.07, 11.6, 11.5, 11.5], "RPBE": [-0.01, 0.0, 12.4, 12.3, 12.1], "log10_prefactor": 12.2}, {"step": "Pt* → Pt(s)", "reaction_energy_eV": {"rev-vdW-DF2": -0.51, "r²SCAN+rVV10": -0.51, "optB88-vdW": -0.49, "RPBE": -0.42}}, {"step": "Pt(s) + Si* → PtSi(s)", "reaction_energy_eV": {"rev-vdW-DF2": -1.54, "r²SCAN+rVV10": -1.6, "optB88-vdW": -1.52, "RPBE": -1.53}}]}]}, "competing_reactions": {"fastest_steps_of_each_reactant_and_ligand": {"PtCl2(CO)2*": [{"step": "PtCl2(CO)2* → PtCl(CO)2* + Cl*", "note": "Its lowest proposed path had no saddle. Any further barrier is the height of a pose on that path over the lowest one.", "rev-vdW-DF2": [-1.25, 0.0, 13.0, 13.1, 13.1], "r²SCAN+rVV10": [-1.48, 0.0, 13.0, 13.1, 13.1], "optB88-vdW": [-1.25, 0.0, 13.0, 13.1, 13.1], "RPBE": [-1.7, 0.0, 13.0, 13.1, 13.1], "log10_prefactor": 13.1}, {"step": "PtCl2(CO)2* → Pt(CO)2* + 2 Cl*, with no saddle by assumption", "values": "as above"}, {"step": "PtCl2(CO)2* → PtCl2(CO)* + CO*", "note": "Its top isn't a converged saddle, but is held where a learned potential's was.", "rev-vdW-DF2": [-0.44, 11.3, 11.6, 11.8], "r²SCAN+rVV10": [-0.62, 0.07, 12.2, 12.3, 12.4], "optB88-vdW": [-0.46, 0.09, 11.9, 12.1, 12.2], "RPBE": [-1.12, 0.0, 13.0, 13.1, 13.1], "log10_prefactor": 12.9}, {"step": "PtCl2(CO)2* → PtCl2(CO)2(g)", "rev-vdW-DF2": [1.77, 1.77, -1.2, 1.9, 4.1], "r²SCAN+rVV10": [2.07, 2.07, -4.4, -0.7, 1.8], "optB88-vdW": [1.81, 1.81, -1.7, 1.5, 3.8], "RPBE": [0.18, 0.18, 13.0, 13.1, 13.1], "log10_prefactor": 17.4}], "Si2H6*": [{"step": "Si2H6* → Si2H6(g)", "rev-vdW-DF2": [0.35, 0.35, 11.6, 12.1, 12.4], "r²SCAN+rVV10": [0.37, 0.37, 11.4, 11.9, 12.2], "optB88-vdW": [0.44, 0.44, 10.6, 11.3, 11.7], "RPBE": [-0.22, 0.0, 13.0, 13.1, 13.1], "log10_prefactor": 15.2}, {"step": "Si2H6* → SiH3SiH2* + H*", "values": "as above"}, {"step": "Si2H6* → 2 SiH3*", "rev-vdW-DF2": [-1.56, 0.55, 6.4, 7.4, 8.1], "r²SCAN+rVV10": [-1.85, 0.48, 7.1, 8.0, 8.6], "optB88-vdW": [-1.5, 0.64, 5.4, 6.5, 7.4], "RPBE": [-1.53, 0.73, 4.5, 5.8, 6.7], "bonds_at_the_saddle": "Si–Si 2.54 Å", "log10_prefactor": 12.2}], "CO*": [{"step": "CO* → CO(g)", "values": "as above"}, {"step": "CO* → C* + O*", "rev-vdW-DF2": [0.87, 2.24, -11.6, -7.5, -4.7], "r²SCAN+rVV10": [0.71, 2.41, -13.4, -9.0, -6.0], "optB88-vdW": [0.82, 2.19, -11.1, -7.1, -4.3], "RPBE": [1.08, 2.52, -14.6, -10.0, -6.7], "bonds_at_the_saddle": "C–O 2.20 Å", "log10_prefactor": 12.2}]}, "the_precursor_alone": {"about": "One dose and purge of the precursor on the clean face at 400 °C, in rev-vdW-DF2's simulation.", "gases_given_off_less_taken_up_per_nm2": {"CO(g)": 18, "PtCl2(CO)2(g)": -8.9, "SiCl4(g)": 3.1, "SiCl2(g)": 0.16, "Cl2(g)": 0.02}, "left_on_each_nm2": {"Pt*": 7.8, "Cl*": 5.1}, "one_of_its_routes": "PtCl2(CO)2(g) → Pt* + 2 CO(g) + 2 Cl*", "steps": [{"step": "PtCl2(CO)2(g) → PtCl2(CO)2*", "values": "as above"}, {"step": "PtCl2(CO)2* → Pt(CO)2* + 2 Cl*, with no saddle by assumption", "values": "as above"}, {"step": "Pt(CO)2* → Pt(CO)* + CO*", "values": "as above"}, {"step": "Pt(CO)* → Pt* + CO*", "values": "as above"}, {"step": "CO* → CO(g)", "times": "2", "values": "as above"}]}, "by_thermodynamics": {"about": "Each reactant's most favourable overall reaction by itself or with the film, whatever its rate, among the calculated solids and this network's gases, by rev-vdW-DF2's free energy at 300 °C.", "PtCl2(CO)2": {"reaction": "4 PtSi(s) + PtCl2(CO)2(g) → 5/2 Pt2Si(s) + SiO2(s) + 2 C(s) + 1/2 SiCl4(g)", "electronic energy, and free energy at 200, 300 and 400 °C with each gas at 1 bar, in eV": {"rev-vdW-DF2": [-7.6, -6.58, -6.39, -6.19], "r²SCAN+rVV10": [-8.56, -7.54, -7.35, -7.15], "optB88-vdW": [-7.96, -6.94, -6.74, -6.54], "RPBE": [-6.26, -5.24, -5.05, -4.85]}, "agreement": "The functionals agree on the sign at 300 °C, where they differ by up to 2.30 eV, or 36% of its mean size."}, "Si2H6": {"reaction": "Si2H6(g) → 2 Si(s) + 3 H2(g)", "electronic energy, and free energy at 200, 300 and 400 °C with each gas at 1 bar, in eV": {"rev-vdW-DF2": [-0.58, -1.56, -1.74, -1.92], "r²SCAN+rVV10": [-0.48, -1.46, -1.64, -1.82], "optB88-vdW": [-0.52, -1.49, -1.67, -1.86], "RPBE": [-0.12, -1.1, -1.28, -1.46]}, "agreement": "The functionals agree on the sign at 300 °C, where they differ by up to 0.46 eV, or 29% of its mean size."}}, "decomposition_in_the_gas": {"method": "Single points in Gaussian bases in our DFT code, on PBE0-D3(BJ) structures, for the single steps that a search with the learned potential OrbMol-v2 found likeliest. Saddles have transition-state theory's rates, and bonds that break without one a ceiling, from rejoining at every collision. The rates are for 10 Pa of the vapour in 100 Pa of N2, and are forward ones alone, so less is lost where the products rejoin. Surfaces, chains and routes of several steps aren't counted, and can be far faster. Against 5 measured rates of silanes' and aluminium alkyls' eliminations at high pressure, the rates were off by a mean factor of 18.1 in ωB97M-V, 19.8 in PBE0-D3(BJ) and 86.0 in r²SCAN-D4. As free-energy barriers, in ωB97M-V, 8 differences between them of over 0.2 eV (0.68 on average) were 29% off, and 100% had the right sign. So ωB97M-V missed our pass mark (tenfold, with differences under 50% off and 85% right in sign). No transition metal's rate was checked, nor the slowing at low pressure. These rates aren't in the simulation.", "PtCl2(CO)2": {"fastest_at_400_°C": "PtCl2(CO)2 → PtCl2(CO) + CO", "log10 of a ceiling on the calculated channels' forward rate per second at 200, 300 and 400 °C": {"ωB97M-V": [-1.7, 0.8, 2.4], "PBE0-D3(BJ)": [-3.1, -0.3, 1.5], "r²SCAN-D4": [-3.8, -0.8, 1.1], "ωB97M(2)": [-2.8, 0.0, 1.8], "CCSD(T)": [-2.1, 0.5, 2.2]}}, "Si2H6": {"fastest_at_400_°C": "Si2H6 → SiH4 + SiH2", "doubts": ["Some of these results are doubtful; see the notes after them."], "log10 of the calculated channels' forward rate per second at 200, 300 and 400 °C": {"ωB97M-V": [-7.6, -3.8, -1.2], "PBE0-D3(BJ)": [-9.8, -5.4, -2.5], "r²SCAN-D4": [-9.9, -5.5, -2.6], "ωB97M(2)": [-8.0, -4.1, -1.5], "CCSD(T)": [-8.0, -4.1, -1.5]}, "notes_on_the_results": {"doubts": ["This molecule is one of the check's. At 327 °C and high pressure, ωB97M-V's rate for single molecules is 25 times too fast."]}}}}, "simulated_growth": {"about": "Simulated every 25 °C. Growth is the metal's atoms a nm² in the last cycle, and counts from 0.15. It's unlimited, as in chemical vapour deposition, if it's over 30 or if a dose of the precursor by itself still deposits over a quarter as much after 200 to 1,900 s of it, on the shared steps, which lack any traps or routes that this cycle's add. That deposit may then still be changing, by tenfold or more. What one reactant deposits otherwise is named at about that share, and etching is a net loss of the metal. Such rates assume an endless supply of gas. Self-limited growth needn't be saturated, since the cycle may clear the residues that stop a reactant by itself. A window is where growth is self-limited, the metal's share of the deposit is within 9 at.% of the film's, the precursor doesn't go on depositing with its residues, and no foreign solid is named. One is named only if it's favoured at the end of every dose (in unlimited growth, of the precursor's), among the elements and the incomplete set of compounds, nearly all binary, that were calculated. The face also has to hold over one atom a nm² of each of its foreign elements, even if only in whole ligands, so a solid may be favoured within a window too. Of several, the one that gains most for each of its atoms is named, though another may be more stable. All four functionals put every checked deposition from a halide, a carbonyl or RuO4 too far uphill, by about half of its enthalpy's mean size, so a lack of growth, or etching, may be false even where they agree.", "doubt": "Any metal from the precursor by itself grows at this compound face's rates, though it would soon cover the face, so such growth may be false. The precursor's carbon has no sink in the model's main runs, so any that stays shuts the face, and limits the growth by assumption. A lack of deposition by the precursor alone, or a window's upper end, is therefore no sign that it's stable. In the other limit, if its carbon can also become graphite with no barrier, which may be too easy, the precursor alone first goes on depositing at 450 °C in rev-vdW-DF2. Only bare C atoms and chains become graphite, so any other fragments can jam the face, and delay that by over 100 K. In rev-vdW-DF2 at 325 to 400 °C a dose converts or removes nearly all of the main solid in the one layer within reach, so with a deeper reach it might go on. Near or below the simulated amounts of Pt* and Si*, DFT's layers rebuild the face or react, so their saturation is unsure, and a real face may go on reacting.", "rev-vdW-DF2": {"°C": [100, 150, 200, 250, 300, 350, 400], "Pt in a cycle": [0, 0, 0.062, 1.8, 9.6, 19, 18], "Si in a cycle": [0, 0, 0.062, 1.8, 9.6, 19, 18], "Pt from the precursor alone, with no sink for its carbon": [0, 0, 0, 0, 0, 0, 0.042], "Pt from the precursor alone, if its residues can form solids, and its carbon graphite, with no barrier": [0, 0, 0, 0, 0, 0, 0.042], "C left in broken ligands by its first dose": [0, 0, 0, 0, 0, 0, 0], "at_200_°C_where_the_cycles_give_no_growth": {"left_on_each_nm2": {"Si*": 11, "Pt(CO)*": 6.0, "H*": 5.0, "SiCl*": 0.12}}}, "r²SCAN+rVV10": {"°C": [100, 150, 200, 250, 300, 350, 400], "Pt in a cycle": [0, 0, 0, 0.17, 3.0, 11, 18], "Si in a cycle": [0, 0.013, 0, 0.17, 3.0, 11, 18], "Pt from the precursor alone, with no sink for its carbon": [0, 0, 0, 0, 0, 0, 0], "Pt from the precursor alone, if its residues can form solids, and its carbon graphite, with no barrier": [0, 0, 0, 0, 0, 0, 0], "still_changing_in_the_last_cycle": "150 °C", "C left in broken ligands by its first dose": [0, 0, 0, 0, 0, 0, 0], "at_225_°C_where_the_cycles_give_no_growth": {"left_on_each_nm2": {"Si*": 14, "Pt(CO)*": 6.1, "H*": 5.1, "SiCl*": 0.83}}}, "optB88-vdW": {"°C": [100, 150, 200, 250, 300, 350, 400], "Pt in a cycle": [0, 0, 0.068, 2.0, 9.9, 16, 17], "Si in a cycle": [0, 0, 0.068, 2.0, 9.9, 16, 17], "Pt from the precursor alone, with no sink for its carbon": [0, 0, 0, 0, 0, -0.011, 0.03], "Pt from the precursor alone, if its residues can form solids, and its carbon graphite, with no barrier": [0, 0, 0, 0, 0, -0.011, 0.03], "still_changing_in_the_last_cycle": "125 °C", "C left in broken ligands by its first dose": [0, 0, 0, 0, 0, 0, 0], "at_200_°C_where_the_cycles_give_no_growth": {"left_on_each_nm2": {"Si*": 9.9, "Pt(CO)*": 6.0, "H*": 5.1, "SiCl*": 0.2}}}, "RPBE": {"°C": [100, 150, 200, 250, 300, 350, 400], "Pt in a cycle": [0, 0, 0, 0, 0.058, 1.0, 4.4], "Si in a cycle": [-0.0079, 0.0086, 0.041, 0, 0.058, 1.0, 4.4], "Pt from the precursor alone, with no sink for its carbon": [0, 0, 0, 0, 0, 0, 0], "Pt from the precursor alone, if its residues can form solids, and its carbon graphite, with no barrier": [0, 0, 0, 0, 0, 0, 0], "still_changing_in_the_last_cycle": "125 °C", "where_the_film_loses_almost_only_Si,_which_can't_last": "75 to 100 °C", "C left in broken ligands by its first dose": [0, 0, 0, 0, 0, 0, 0], "at_300_°C_where_the_cycles_give_no_growth": {"left_on_each_nm2": {"Si*": 10, "Pt(CO)*": 6.0, "H*": 0.97}, "most_limiting_step": "Pt(CO)* → Pt* + CO*, in the dose and purge of Si2H6. Its barrier on the bare face is 1.84 eV. Made ten times faster both ways, it raises the growth a few cycles later from 0.058 to 0.56, the most of 18 tried that pile up no residue. Over the last 20 of 200 more cycles the mean growth is 0.56 with that haste, and 0.058 without. It makes a bare adatom, which real growth may not need."}}, "rev-vdW-DF2, if every adsorbate crowds every other": {"50 to 250 °C": "no growth of PtSi", "275 °C": "self-limited growth; a dose converts or removes nearly all of the main solid within reach, so the amounts may depend on that assumed depth", "325 to 425 °C": "no growth of PtSi", "450 to 500 °C": "unlimited growth, off the film's composition", "525 °C": "self-limited growth; a dose converts or removes nearly all of the main solid within reach, so the amounts may depend on that assumed depth", "550 to 650 °C": "unlimited growth; a dose converts or removes nearly all of the main solid within reach, so the amounts may depend on that assumed depth"}, "rev-vdW-DF2, if a metal atom can join or leave the film with one halogen, as at a kink": {"50 to 150 °C": "no growth of PtSi", "175 to 200 °C": "no growth of PtSi, with solid SiO2 favoured", "225 to 250 °C": "self-limited growth, with solid SiO2 favoured", "275 °C": "self-limited growth, with solid SiC favoured", "325 to 550 °C": "self-limited growth; a dose converts or removes nearly all of the main solid within reach, so the amounts may depend on that assumed depth", "575 to 650 °C": "unlimited growth; a dose converts or removes nearly all of the main solid within reach, so the amounts may depend on that assumed depth"}}, "one_simulated_cycle": {"about": "Cycle 39 of rev-vdW-DF2's simulation at 350 °C, on each nm². Only the largest amounts are given.", "doses": [{"dose": "PtCl2(CO)2", "gases_given_off_less_taken_up": {"CO(g)": 37, "PtCl2(CO)2(g)": -19, "SiCl2(g)": 12, "SiCl4(g)": 3.2, "HCl(g)": 0.24, "SiHCl3(g)": 0.049, "H2(g)": 0.027}, "left_after_its_purge": {"Pt*": 9.8, "Cl*": 5.1}, "change_in_solids": {"Pt2Si(s)": 8.1, "PtSi(s)": -7.5, "Pt3Si(s)": 0.047, "Pt(s)": 0.041}}, {"dose": "Si2H6", "gases_given_off_less_taken_up": {"H2(g)": 51, "Si2H6(g)": -17, "HCl(g)": 0.075}, "left_after_its_purge": {"Si*": 16, "Cl*": 5.0, "H*": 0.38}, "change_in_solids": {"PtSi(s)": 26, "Pt2Si(s)": -8.1, "Pt3Si(s)": -0.047, "Pt(s)": -0.041}}]}, "simulated_window_up_to_400_°C": {"rev-vdW-DF2": "300 to 400 °C", "r²SCAN+rVV10": "350 to 400 °C", "optB88-vdW": "300 to 400 °C", "RPBE": "325 to 400 °C", "agreement": "All have one, and share 350 to 400 °C.", "rev-vdW-DF2, if every adsorbate crowds every other": "275 to 300 °C", "rev-vdW-DF2, if a metal atom can join or leave the film with one halogen, as at a kink": "300 to 400 °C", "what the precursor's own deposition leaves of each window if its carbon can also become graphite with no barrier": {"rev-vdW-DF2": "300 to 400 °C", "r²SCAN+rVV10": "350 to 400 °C", "optB88-vdW": "300 to 400 °C", "RPBE": "325 to 400 °C"}, "self-limited growth, without the window's other conditions": {"rev-vdW-DF2": "225 to 400 °C", "r²SCAN+rVV10": "250 to 400 °C", "optB88-vdW": "225 to 400 °C", "RPBE": "325 to 400 °C"}}}